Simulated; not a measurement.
{"formula": "Ba2GaHP4O14", "space_group": "P-1", "property": "relaxed structure and formation energy", "method": {"name": "r²SCAN", "program": "dft", "known_error": "On oxides and halides in our tests, it missed measured formation enthalpies by 0.07 eV per atom and volumes by 1% on average. Its competing phases and elements may have used any of our builds. Put on one zero, their energies agreed within 0.13 meV per atom in nine of ten, but about one magnetic run in fifty ended in another state."}, "notes": ["The hull is built from a list of measured and predicted phases of these elements, in the same method. Most of those were relaxed by a learned potential and then loosely by DFT, which in a few left the potential's cell as it was.", "A label such as P1 counts that element's sites, in the structure's order.", "Our list of phases has no other structure of this formula, so none was compared.", "The gap in r²SCAN is typically 20 to 30% too narrow, by our tests."], "caution": "Some of these results are doubtful; see the notes after them.", "values": {"formation_energy_eV_per_atom": -2.6, "energy_above_hull_meV_per_atom": 0, "cohesive_energy_eV_per_atom": 5.44, "band_gap_eV": 6.16, "gap_is_direct": false, "least_direct_gap_eV": 6.31, "density_g_per_cm3": 4.14, "volume_Å3_per_atom": 12.64, "magnetic_order": "none", "dimensions_of_bonding": 3, "is_polar": false, "nearest_neighbours_Å": {"H–O": 1.21, "P–O": 1.5, "Ga–O": 1.95, "Ba–O": 2.68}, "neighbours": {"Ba": "9 O at 2.68 to 3.19 Å [2 more O at 3.51 to 3.54 Å]", "Ga": "6 O (2 at 1.95, 2 at 1.96 and 2 at 1.98 Å) [GaO₆ octahedron]", "H": "2 O at 1.21 Å (180° apart)", "P1 and P2": "4 O at 1.50 to 1.61 Å", "O1": "1 H at 1.21 Å, 1 P at 1.53 Å and 1 Ba at 2.73 Å", "O2 and O3": "1 P at 1.52 to 1.53 Å, 1 Ga at 1.95 to 1.98 Å (P–O–Ga 127 to 131°) and 1 Ba at 3.08 to 3.19 Å", "O4": "1 P at 1.53 Å, 1 Ga at 1.96 Å (P–O–Ga 131°) and 1 Ba at 2.83 Å", "O5": "1 P at 1.50 Å and 2 Ba at 2.75 and 2.78 Å", "O6": "1 P at 1.51 Å and 3 Ba (1 at 2.68, 1 at 2.83 and 1 at 3.17 Å)", "O7": "2 P at 1.61 Å (135° apart)"}, "shortest_distances_of_other_pairs_Å": {"Ba–P": 3.41}, "lowest_mixture_of_other_formulas": [{"formula": "BaGa2(P2O7)2", "space_group": "P-1", "share_of_atoms": 0.477, "formation_energy_eV_per_atom": -2.513, "structure_is_by_analogy": true}, {"formula": "Ba2P2O7", "space_group": "Pnma", "share_of_atoms": 0.25, "formation_energy_eV_per_atom": -3.018, "structure_is_from": "the Materials Project"}, {"formula": "Ba(H2PO4)2", "space_group": "Pccn", "share_of_atoms": 0.171, "formation_energy_eV_per_atom": -2.09, "structure_is_from": "the Materials Project"}, {"formula": "BaP2O6", "space_group": "P2_1/c", "share_of_atoms": 0.102, "formation_energy_eV_per_atom": -2.737, "structure_is_from": "the Materials Project"}], "energy_above_that_mixture_meV_per_atom": -9}, "measured": ["Measured at 295 K: a = 4.783 Å, b = 7.562 Å, c = 8.569 Å, α = 108.23°, β = 97.38° and γ = 105.24° (Hsu and Wang, Acta Crystallographica C, 1999; COD 2008986). The relaxed volume is 0.6% larger. In the measured cell, the relaxed fractional coordinates put every atom within 0.07 Å of its measured place.", "Measured: volume 12.57 Å³/atom (295 K, diffraction)."], "structure": {"cell": {"a": 4.796, "b": 7.635, "c": 8.546, "alpha": 107.99, "beta": 97.06, "gamma": 106.26}, "sites": [["Ba", "2i", 0.1582, 0.4728, 0.7411], ["Ga", "1a", 0, 0, 0], ["H", "1b", 0, 0, 0.5], ["P", "2i", 0.3757, 0.1698, 0.375], ["P", "2i", 0.4491, 0.8165, 0.1383], ["O", "2i", 0.1546, 0.1482, 0.4888], ["O", "2i", 0.2235, 0.1316, 0.8682], ["O", "2i", 0.2552, 0.2031, 0.2158], ["O", "2i", 0.2559, 0.8387, 0.9945], ["O", "2i", 0.3317, 0.671, 0.5304], ["O", "2i", 0.3357, 0.6119, 0.1401], ["O", "2i", 0.4176, 0.9586, 0.3131]], "relaxed_in": "r²SCAN", "before_relaxation": {"source": "a measured one from the Crystallography Open Database", "space_group": "P-1", "cell": {"a": 4.783, "b": 7.562, "c": 8.569, "alpha": 108.23, "beta": 97.38, "gamma": 105.24}, "sites": [["Ba", "2i", 0.1447, 0.4739, 0.7414], ["Ga", "1a", 0, 0, 0], ["H", "1b", 0, 0, 0.5], ["P", "2i", 0.3774, 0.1738, 0.3741], ["P", "2i", 0.455, 0.8173, 0.139], ["O", "2i", 0.1607, 0.1548, 0.4887], ["O", "2i", 0.2198, 0.1317, 0.868], ["O", "2i", 0.2511, 0.2062, 0.2156], ["O", "2i", 0.2599, 0.8387, 0.9949], ["O", "2i", 0.3306, 0.6684, 0.5333], ["O", "2i", 0.3449, 0.6128, 0.1411], ["O", "2i", 0.4215, 0.9613, 0.3121]]}}, "notes_on_the_results": {"notes": ["A learned potential took the relaxation's first steps, and DFT finished it. Its relaxation looked for no distortion of lower symmetry, except any that an order of spins or orbitals brings. A separate calculation of its harmonic phonons, in the same method, gave an imaginary mode. That may mean that the crystal would distort at 0 K. These values are for the structure as given.", "Through its 9 O, Ba shares edges with 3 Ba and 3 P, and corners with 2 Ba, 3 Ga and 3 P. Through its 6 O, Ga shares corners with 6 Ba and 6 P. Through its 4 O, P1 shares an edge with 1 Ba, and corners with 2 Ba, 1 Ga and 1 P (P–O–P 135°). Through its 4 O, P2 shares edges with 2 Ba, and corners with 1 Ba, 2 Ga and 1 P (P–O–P 135°).", "The formation energy is relative to bcc Ba, α-Ga, H₂ molecules, black P (measured enthalpies usually start from red P or else from white P, which lies higher) and O₂ molecules.", "The relaxed crystal is itself among the listed phases, one from the Materials Project, and the Materials Project or the COD lists a sample in its space group.", "No moments survive from a start with parallel spins.", "The band gap is indirect, from the zone-boundary point k = (0, 0.5, −0.5) to Γ. The least direct gap lies at Γ. Here k is in the reciprocal axes of the conventional cell."]}, "run_times": {"relaxation_and_ground_state": ["The learned potential PET-MAD, first guess at the structure, which DFT may not use (22 atoms): 14 s on 4 vCPUs (Intel Xeon).", "r²SCAN single point, 2 runs (22 atoms): 13 s (40 k-points, spin-polarised) and 17 s (160 k-points) on 16 vCPUs (AMD EPYC).", "r²SCAN relaxation (22 atoms, 40 k-points, 7 steps): 11 s on 16 vCPUs (AMD EPYC).", "r²SCAN single point with band energies, 3 runs (22 atoms, 40 k-points): from 8 s (bands at 30 k-points) to 17 s (bands at 152 k-points) on 16 vCPUs (AMD EPYC), summing to 34 s.", "Together these used 21 vCPU-minutes."]}}